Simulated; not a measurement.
{"formula": "Co2MnAl", "space_group": "Fm-3m", "property": "magnetic moments under pressure", "method": {"name": "r²SCAN, from cells of slightly less and more volume with the shape and atoms relaxed, at 0 K", "program": "dft", "known_error": "In our tests of r²SCAN on three strongly magnetic metals, the net moment's fall with pressure was within 12% of the measured one in two of them, but three times too small in YFe₂, and in 29 crystals whose d ln m/d ln V was 1 or more, another meta-GGA found no magnetic order in half, and typically differed by a factor of two in the rest."}, "notes": ["The remaining notes are on the crystal's structure and ground state.", "r²SCAN can give a metal moments that are too large, or that the real one lacks, and can choose the wrong order."], "values": {"log_moment_slope_with_log_volume": 0.68, "hydrostatic_bulk_modulus_GPa": 195}, "structure": {"cell": {"a": 5.661}, "sites": [["Co", "8c", 0.25, 0.25, 0.25], ["Mn", "4a", 0, 0, 0], ["Al", "4b", 0.5, 0.5, 0.5]], "relaxed_in": "r²SCAN", "starting_structure": "a calculated one from the Materials Project"}, "ground_state": {"method": "r²SCAN", "program": "dft", "energy_above_hull_meV_per_atom": 0, "magnetic_order": "ferromagnetic"}, "notes_on_the_results": {"notes": ["With 2% less and more volume (steps of 0.02 in ln V), and the shape and atoms relaxed, in the same magnetic order, the pressure changes by +4.11 and −3.70 GPa, which is a bulk modulus of 195 GPa.", "The integral of the spin density's size, which is 1.31 μB per atom, changes by −1.26% when squeezed and by +1.44% when stretched, so d ln m/d ln V is 0.68. The net moment changes by −0.036 and +0.046 μB per formula unit."]}, "run_times": {"this_property": ["r²SCAN relaxation in a fixed cell, 3 runs (4 atoms, 17×17×17 k-mesh, spin-polarised, 1 step): 6 s each on 16 vCPUs (AMD EPYC), summing to 18 s."]}}